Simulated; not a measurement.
{"property": "formation energy and charge levels of a defect in a 2D semiconductor or insulator", "host": "monolayer GaS (GaSe type)", "formula": "GaS", "defect": "Pd on a site of S", "symbol": "Pd_S", "series": ["Atoms on a site of S, in monolayer GaS, with what is put in changing", "Monolayers with Pd on the site of an anion, with the host changing"], "method": "Plane-wave PAW DFT in our DFT code, on a free-standing monolayer that repeats only in its plane, with no symmetry and no vibrations. r²SCAN+rVV10 made 61 rough relaxations in a cell of 48 sites at one k-point, from different sites, remade bonds, random moves and net spins, and from the lowest neutral shapes among 120 relaxations in a learned potential. The search had no starts from the learned potential PET-MAD. In 3,051 other cases its starts gave a neutral form over 0.1 eV (4% of a typical gap) below the other first starts' in 1.0%, and such a form of another defect in 2.4%. That test covered only neutral states. r²SCAN+rVV10 relaxed the lowest few at each charge in the main cell of 144 sites at Γ, and HSE06, which has no dispersion here, relaxed the lowest few of those, and each charge's shape at the next. r²SCAN+rVV10 also tried HSE06's lowest. rev-vdW-DF2 relaxed only r²SCAN+rVV10's lowest, or failing that HSE06's. Each of these three functionals has its own lattice, which is held. Forces were brought under 0.025 eV/Å. The charges from −2 to +2 were tried. The screened hybrid is a single point on HSE06's structure. It is r²SCAN with a share of exact exchange that follows the sheet's calculated screening, from 15% at short range to 100% at long range. Spin–orbit coupling is only in the values that name it, which are single points with any moment along the normal. Each listed charge's lowest state in the main cell was tested by our DFT code's search for lower electronic states. A charged cell is corrected to a lone defect by our own form of the dielectric-slab correction (after Komsa and others, Phys. Rev. X 4, 031044), with r²SCAN+rVV10's static polarisabilities and the far atoms' potentials.", "lab_check_and_known_error": "This kind missed its lab check for levels, sites and ionisation energies, and passed it for the type of doping. The levels were measured by tunnelling in Mo and W dichalcogenides on substrates, while these sheets are free, and are themselves uncertain by 0.1 to 0.35 eV. With spin–orbit shifts added, HSE06's one-electron levels missed 21 measured depths by 0.30 eV on average (14% of the gap, against a mark of 10%), mostly by being shallower, and ordered 87% of clearly different pairs rightly. Its charge transition levels missed 12 by 0.29 eV (15%), the screened hybrid's by 0.27 (14%), and both ordered only 55% rightly. HSE06 had the measured type of doping in 24 of 26 cases, and the site, shape or spin in 10 of 14, some of them measured on thicker crystals, and two hosts' ionisation energies missed by 3% on average. Before doubtful measurements were set aside those were 25 of 29, 10 of 15 and, for three hosts, 6%. No formation energy was checked against a measurement. In r²SCAN+rVV10, and mostly in Mo and W dichalcogenides, a cell about twice as large moved formation energies and levels by 0.02 eV on average (under 1% of the mean energy or gap), though a shallow carrier's can move by 0.2. In that functional VASP repeated 49 formation energies to 0.02 eV on average (0.7% of their mean size), and 99 levels to under 0.01 eV (0.3% of the gap). In 59 cases from across this kind, a search with three times the starts found an HSE06 state that was over 0.1 eV lower (4% of a typical gap) at 10 of 195 charges, by up to 0.85 eV, though at none in a Mo or W dichalcogenide.", "definitions": "A defect counts as named while its guests stay near their sites and no other atom leaves its own by most of a bond. Other defects of the same atoms, such as swaps, weren't searched in full. Charge transition levels are thermodynamic, between the lowest shapes and spins found at each charge, and include the weakly screened energy of charging a sheet in vacuum. Of the band gaps, only the screened hybrid's and G₀W₀'s have that energy too, so a level just beyond another method's edge (a negative depth) can be inside a free sheet's gap. The screened hybrid's depths can be a few tenths of an eV too large, as its gap is mostly wider than G₀W₀'s and lacks spin–orbit coupling. A substrate or a dielectric would narrow the gap, and make donors and acceptors shallower. A carrier spreads over the cell if its mean weight on the outer half of the atoms is over 60% of that on all. A charge that is only such a carrier isn't counted, and a method that doesn't hold a charge has no value for its levels. A defect that is positive at mid-gap acts as a donor, and one that is negative as an acceptor, while a neutral one may still be a deep trap. There two charges are given where a level lies within 0.1 eV, and a neutral defect's spread carrier counts as given up. The screening length is 2π times the in-plane polarisability. One-electron levels are Kohn–Sham eigenvalues above that method's valence band, aligned by the far atoms with no charge correction. They're among the ten bands on either side of the last filled one, less those that spread over the cell. Without spin or spin–orbit coupling each holds two electrons. HSE06's solid reservoirs have r²SCAN+rVV10's cells, which are scaled to its own minimum unless they hold layers, chains or molecules. In a limit that is rich in one of the host's elements, the monolayer sets the other's, and no further compound is considered. A method in which the monolayer is unstable against its elements has no such limits. Heights count from the bent sheet, and nearest atoms are in Å from the defect's middle, with z along the normal. Moments are Hirshfeld's. A small v is a vacancy.", "notes": ["HSE06 suits metals poorly, so its formation energies that rest on metallic Pd are less sure, though the levels don't rest on that. In HSE06, r²SCAN+rVV10 and rev-vdW-DF2 that metal has a cohesion of about 3.0, 4.4 and 4.0 eV an atom.", "In HSE06 and r²SCAN+rVV10 neutral Pd_S is metastable, since the same atoms are lower as another defect, which is described at the end. No barrier between them was calculated, and no other neutral value is of that form.", "In HSE06 the level to the charge +2 lies well inside the valence band, and isn't listed.", "In HSE06 the level to the charge -2 lies well inside the conduction band, and isn't listed.", "In HSE06 the charge -1 is stable over less than 0.15 eV, which is within the method's error."], "host_values": {"lattice_constants_Å": {"HSE06": [3.598], "r²SCAN+rVV10": [3.577], "rev-vdW-DF2": [3.61]}, "bonds_in_HSE06_Å": {"Ga–S": [2.33], "Ga–Ga": [2.46]}, "band_gap_eV": {"HSE06": 3.24, "screened hybrid": 4.29, "r²SCAN+rVV10": 2.81, "rev-vdW-DF2": 2.43, "r²SCAN+rVV10 with spin–orbit coupling": 2.8, "G₀W₀ from r²SCAN, on HSE06's structure": 4.25}, "valence_band_from_the_vacuum_eV": {"HSE06": -6.78, "screened hybrid": -7.34, "r²SCAN+rVV10": -6.49, "rev-vdW-DF2": -6.45, "r²SCAN+rVV10 with spin–orbit coupling": -6.49}, "static_screening_length_in_r²SCAN+rVV10_Å": 32.8, "carriers_trapped_by_the_perfect_sheet": {"about": "In the same cells and methods, the sheet with no defect was searched for a pair of holes or of electrons that traps itself, from joined atoms and broken bonds, and in HSE06 for a single carrier, from a few distortions. A positive depth means that they are lower trapped than in the band, and a negative one that the state is metastable. No barrier to trapping was calculated, and none of this was checked against a measurement.", "states": [{"carriers": "two electrons", "structure_in_HSE06": "Of the host's atoms, these have drawn together: Ga–Ga from 4.36 to 2.71 Å. Of the host's atoms, these have drawn apart: Ga–S from 2.33 to 3.26 Å and Ga–S from 2.33 to 3.27 Å.", "transition": "(0/-2)", "below_the_conduction_band_eV": {"HSE06": -0.64, "screened hybrid": -0.13, "r²SCAN+rVV10": -0.77}}, {"carriers": "a hole", "structure_in_HSE06": "No bond is made or broken. The largest moment is 0.12 μB, on Ga.", "transition": "(+1/0)", "above_the_valence_band_eV": {"HSE06": -0.27, "screened hybrid": 0.25}}, {"carriers": "two holes", "structure_in_HSE06": "Of the host's atoms, these have drawn apart: Ga–Ga from 2.46 to 4.32 Å.", "transition": "(+2/0)", "above_the_valence_band_eV": {"HSE06": -0.43, "screened hybrid": 0.01, "r²SCAN+rVV10": -0.83}}]}, "formation_energy_eV_per_formula_unit": {"HSE06": -1.55, "r²SCAN+rVV10": -1.46, "rev-vdW-DF2": -1.28}}, "formation_energy_when_neutral_eV": {"caution": "Some of these results are doubtful; see the notes after them.", "from fcc Pd and α-S": {"HSE06": 1.96, "r²SCAN+rVV10": 2.42, "rev-vdW-DF2": 2.12}, "on the two limits": "They are lower bounds, since a guest's own compounds with the host's elements may form first, which can raise them by several eV.", "Ga-rich, with Pd from fcc Pd": {"HSE06": 0.41, "r²SCAN+rVV10": 0.96, "rev-vdW-DF2": 0.84}, "S-rich, with Pd from fcc Pd": {"HSE06": 1.96, "r²SCAN+rVV10": 2.42, "rev-vdW-DF2": 2.12}, "notes_on_the_results": {"caution": ["At the charge 0 the same atoms were 0.1 eV lower as another defect, in HSE06, which isn't counted."]}}, "charge_with_the_Fermi_level_at_mid_gap": {"HSE06": "0", "screened hybrid": "0", "r²SCAN+rVV10": "0", "rev-vdW-DF2": "0"}, "charges_stable_within_the_gap": {"HSE06": [0, -1], "screened hybrid": [1, 0, -1]}, "charge_transition_levels": [{"transition": "(+1/0)", "caution": "Some of these results are doubtful; see the notes after them.", "from_the_vacuum_eV": {"HSE06": -6.82, "screened hybrid": -6.88, "r²SCAN+rVV10": -6.71, "rev-vdW-DF2": -6.7, "r²SCAN+rVV10 with spin–orbit coupling": -6.71}, "above_the_valence_band_eV": {"HSE06": -0.05, "screened hybrid": 0.46, "r²SCAN+rVV10": -0.22, "rev-vdW-DF2": -0.25, "r²SCAN+rVV10 with spin–orbit coupling": -0.22}, "below_the_conduction_band_eV": {"HSE06": 3.28, "screened hybrid": 3.83, "r²SCAN+rVV10": 3.03, "rev-vdW-DF2": 2.68, "r²SCAN+rVV10 with spin–orbit coupling": 3.03}, "notes_on_the_results": {"caution": ["At the charge 0 the same atoms were 0.1 eV lower as another defect, in HSE06, which isn't counted."]}}, {"transition": "(0/-1)", "caution": "Some of these results are doubtful; see the notes after them.", "from_the_vacuum_eV": {"HSE06": -3.67, "screened hybrid": -3.71, "r²SCAN+rVV10": -3.65, "rev-vdW-DF2": -3.88, "r²SCAN+rVV10 with spin–orbit coupling": -3.65}, "above_the_valence_band_eV": {"HSE06": 3.11, "screened hybrid": 3.63, "r²SCAN+rVV10": 2.84, "rev-vdW-DF2": 2.56, "r²SCAN+rVV10 with spin–orbit coupling": 2.84}, "below_the_conduction_band_eV": {"HSE06": 0.13, "screened hybrid": 0.66, "r²SCAN+rVV10": -0.04, "rev-vdW-DF2": -0.13, "r²SCAN+rVV10 with spin–orbit coupling": -0.04}, "notes_on_the_results": {"caution": ["At the charge 0 the same atoms were 0.1 eV lower as another defect, in HSE06, which isn't counted."]}}], "agreement_of_the_methods": "HSE06, r²SCAN+rVV10 and rev-vdW-DF2 agree on the sign of the formation energy from the elements, and span 0.46 eV, or 19% of the largest. HSE06, screened hybrid, r²SCAN+rVV10 and rev-vdW-DF2 agree on its charge at mid-gap. From the vacuum, the 4 functionals' (+1/0) levels span 0.18 eV, or 6% of HSE06's gap. From the vacuum, the 4 functionals' (0/-1) levels span 0.23 eV, or 7% of HSE06's gap.", "states": [{"charge": 1, "method": "HSE06", "net_spin_μB": 1, "structure": "One Pd lies 0.25 Å outwards from a site of S, with 3 Ga at 2.45 Å.", "largest_moments_μB": ["Pd 0.10", "Ga 0.07", "Ga 0.07", "Ga 0.07", "S 0.06"], "Bader_charges_e": ["Pd -0.35"], "one_electron_levels_in_the_gap_eV": {"HSE06": ["0.04: up, filled, 56% on S, 39% on Ga, 6% on Pd", "2.77 (×2): up, empty, 50% on Ga, 28% on S, 22% on Pd", "0.45: down, empty, 44% on Ga, 44% on S, 13% on Pd", "2.87 (×2): down, empty, 51% on Ga, 29% on S, 19% on Pd"], "r²SCAN+rVV10 with spin–orbit coupling": ["0.15: empty", "2.33: empty", "2.39 (×2): empty", "2.44: empty"]}, "charge_correction_eV": 0.82, "nearest_atoms": ["Pd 0.00 0.00 2.49", "Ga 0.00 -2.04 1.13", "Ga 1.77 1.02 1.13", "Ga -1.76 1.02 1.12", "S -1.78 3.08 2.22", "S 3.56 0.01 2.22", "S -3.56 0.01 2.22", "S 1.78 -3.09 2.22", "S 1.79 3.08 2.22", "S -1.77 -3.09 2.22"]}, {"charge": 0, "method": "HSE06", "net_spin_μB": 0, "structure": "One Pd lies 0.36 Å outwards from a site of S, with 3 Ga at 2.43 Å.", "Bader_charges_e": ["Pd -0.46"], "one_electron_levels_in_the_gap_eV": {"HSE06": ["0.20: filled, 49% on S, 42% on Ga, 9% on Pd", "3.00 (×2): empty, 51% on Ga, 29% on S, 19% on Pd"], "r²SCAN+rVV10 with spin–orbit coupling": ["0.14 (×2): filled", "2.53 (×2): empty", "2.58 (×2): empty"]}, "nearest_atoms": ["Pd 0.00 0.00 2.61", "Ga 0.00 -1.96 1.17", "Ga 1.70 0.98 1.17", "Ga -1.70 0.98 1.17", "S -1.78 3.08 2.26", "S -3.55 0.00 2.26", "S 1.78 -3.08 2.26", "S 3.56 0.00 2.26", "S 1.78 3.08 2.26", "S -1.77 -3.08 2.26"]}, {"charge": -1, "method": "HSE06", "net_spin_μB": 1, "structure": "One Pd lies 0.40 Å outwards and 0.06 Å sideways from a site of S, with 3 Ga at 2.40 (×2) and 2.42 Å. Around a taken site of S, Ga–Ga has closed from 3.60 to 3.07 Å.", "largest_moments_μB": ["Pd 0.25", "Ga 0.14", "Ga 0.08", "Ga 0.07"], "Bader_charges_e": ["Pd -0.50"], "one_electron_levels_in_the_gap_eV": {"HSE06": ["0.05: up, filled, 65% on S, 35% on Ga", "0.09: up, filled, 64% on S, 35% on Ga", "0.35: up, filled, 48% on S, 42% on Ga, 10% on Pd", "2.43: up, filled, 50% on Ga, 28% on S, 22% on Pd", "0.07: down, filled, 64% on S, 35% on Ga", "0.10: down, filled, 64% on S, 36% on Ga", "0.43: down, filled, 45% on S, 44% on Ga, 11% on Pd", "3.17: down, empty, 52% on Ga, 30% on S, 18% on Pd"], "r²SCAN+rVV10 with spin–orbit coupling": ["0.05 (×2): filled", "0.08 (×2): filled", "0.30: filled", "0.35: filled", "2.35: filled", "2.73: empty"]}, "charge_correction_eV": 0.75, "nearest_atoms": ["Pd 0.00 0.00 2.72", "Ga -1.74 0.77 1.27", "Ga -0.21 -1.89 1.26", "Ga 1.69 0.99 1.30", "S 1.68 -3.06 2.28", "S -1.81 2.99 2.29"]}], "the_same_neutral_atoms_as_another_defect": {"lower_by_eV": {"HSE06": 0.12, "r²SCAN+rVV10": 0.04}, "method": "HSE06", "net_spin_μB": 0, "structure": "One Pd lies 2.01 Å inwards from a site of S, with 6 Ga at 2.34 (×3) and 2.52 (×3) Å. Of the host's atoms, these have drawn apart: Ga–Ga from 2.46 to 2.98 Å (×2) and Ga–Ga from 2.46 to 2.99 Å."}, "run_times": ["r²SCAN+rVV10 single point in our DFT code (48 atoms): 14 s on 4 vCPUs (AMD EPYC).", "r²SCAN+rVV10 rough relaxations of the search, up to eight in turn, in our DFT code, 16 runs (48 atoms): 44 to 1,603 s each on 4 vCPUs (AMD EPYC 9755).", "relaxations with a learned potential, and not DFT (48 atoms): 4 s on one shared H100.", "r²SCAN+rVV10 single point in our DFT code, 7 runs (144 atoms): 38 to 285 s each on 16 vCPUs (AMD EPYC, AMD EPYC 9755).", "r²SCAN+rVV10 relaxation in our DFT code, 8 runs (144 atoms): 157 to 449 s each on 16 vCPUs (AMD EPYC 9755).", "HSE06 single point in our DFT code (144 atoms): 14 s on one H200.", "HSE06 relaxation in our DFT code, 12 runs (144 atoms): 13 to 32 s each on one H100.", "r²SCAN+rVV10 search for a lower electronic state in our DFT code, 6 runs (144 atoms): 371 to 2,052 s each on 16 vCPUs (AMD EPYC 9755).", "HSE06 search for a lower electronic state in our DFT code, 6 runs (144 atoms): 39 to 65 s each on one H100.", "screened hybrid single point in our DFT code (144 atoms): 35 s on one H200.", "screened hybrid single point with a search for a lower electronic state in our DFT code, 5 runs (144 atoms): 53 to 129 s each on one H100.", "rev-vdW-DF2 single point in our DFT code (144 atoms): 43 s on 16 vCPUs (AMD EPYC).", "rev-vdW-DF2 relaxation with a search for a lower electronic state in our DFT code, 5 runs (144 atoms): 127 to 407 s each on 16 vCPUs (AMD EPYC 9755).", "r²SCAN+rVV10 spin–orbit single point in our DFT code (144 atoms): 12 s on one H200.", "r²SCAN+rVV10 spin–orbit single point with a search for a lower electronic state in our DFT code, 5 runs (144 atoms): 21 to 36 s each on one H100."]}